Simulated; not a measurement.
{"property": "binding of a point defect to a dislocation", "host": "ZnO", "host_structure": "wurtzite", "dislocation": "perfect basal screw dislocation", "burgers_vector": "1/3⟨11-20⟩, 3.24 Å long", "line": "⟨11-20⟩", "form": "shuffle set, in the middle of a six-membered ring (rings as seen along the line)", "defect": "interstitial Cu", "series": ["Interstitials at the perfect basal screw dislocation (shuffle set) in ZnO, by defect", "Interstitial Cu at the dislocations of ZnO, by dislocation"], "definition": "The defect's energy in the perfect crystal less that at its best place found at the core, each over the same cell without it, so that a positive value means attraction. The defect is defined by the atoms added and removed, and may take any shape. The main value has the Fermi level at the middle of each method's own gap, and on each side the charge that HSE06 makes stable there, among those found. The cores' own bands keep their filling.", "cell": "A periodic cell of 576 atoms, 12.9 Å long along the line, has two straight dislocations of opposite sign. Each lies 16 Å from the nearest other, and the cell was strained to cancel its mean stress, except along the line. They were begun undissociated, and the cell is too small for widely split partials. One dislocation takes the defect.", "method": "Plane-wave PAW DFT in our DFT code, at 0 K, with no vibrations or spin–orbit coupling. Every run has a cutoff of 330 eV (the middle of its fade, and below the program's default for many elements) and Gaussian smearing of 0.01 eV. r²SCAN relaxed the structures, at its own lattice. The values in HSE06 and a dielectric-dependent r²SCAN hybrid (23.0% exact exchange, which is 1/ε∞ in r²SCAN) are single points on those. Each supercell's energy follows our DFT code's search for lower electronic states, magnetic ones included. The reference is a perfect supercell of 576 atoms with the same length along the line. Forces are under 0.02 eV/Å, at the k-point (¼, ¼, ¼). Charged cells have Kumagai and Oba's correction, with r²SCAN's static permittivity (a mean of 9.1), and the two cells are aligned by the potential at the atoms farthest from the cores. A charge counts only where our own test finds its carriers bound to the defect, and not spread through the cell or along a core. A carrier that only a hybrid's own relaxation would trap is missed.", "search": "At the core the learned potential PET-MAD made 96 relaxations, from unlike hollows and other places and from random leaps. At each charge of the main search another learned potential relaxed 76 starts. In 120 more in all, the interstitial had changed places with a near atom. DFT relaxed 16 structures: the lowest of those, and at other charges its own lowest. The perfect crystal was searched likewise, with 17 in DFT, some from forms that were found in another supercell.", "known_errors": "This kind of calculation missed its small check against measurements. In Si, r²SCAN binds neutral O 44% and neutral B 90% more strongly than measured, and neutral Au 53% more weakly, though measurements average over sites. A weaker check of sites, mostly against images of nitride alloys, passed with 9 of 10: in eight cases in GaN, AlN and diamond (four from one experiment) r²SCAN puts the solute on the observed side of the core, as its size alone would, and in GaN it picks the dislocation that gathers more Al, but not the one that gathers more Mg. Binding energies in other hosts, and the charge levels, are unchecked. In 15 repeats, a cell with 1.8 times the atoms changed r²SCAN's binding by 0.025 eV (3%) on average, and by up to 0.08 eV (20%) for a charged dopant in GaAs. In 5, a longer line changed it by 0.016 eV (1%) on average. In 29 random cases, two searches from different seeds, one twice as wide and neither with exchanges of atoms, gave main values within 0.05 eV in 25. For a vacancy and an interstitial in SiC they differed by 0.6 and 0.7 eV (19 and 66%). In 6 cases the energy at some charge differed by over 0.1 eV, so the other charges and the levels are less sure. On 67 bindings in 14 semiconductors, r²SCAN in VASP differed by 0.024 eV (2%) on average, and at most by 0.18 eV (43%), for Cu in InP. That leaves out five in which VASP ended in another spin state, and those in which it gave no value. In 58 tests of r²SCAN, PBEsol and RPBE on small cells, these settings gave forces within 0.5% of those at 600 eV with the default cores.", "charge": {"at_the_core": 1, "in_the_perfect_crystal": 1}, "binding_energy_eV": {"r²SCAN": 1.15, "HSE06": 1.19, "dielectric-dependent r²SCAN hybrid": 1.26}, "agreement": "All find attraction. They span 0.11 eV, or 9% of their mean size.", "by_charge": {"+3": {"r²SCAN at the core": "leaves holes in a band", "r²SCAN in the perfect crystal": "leaves holes in a band"}, "+2": {"r²SCAN at the core": "3 O at 1.83–1.91 Å, 1.0 μB, and metastable, as freeing carriers to a band gains 0.10 eV", "r²SCAN in the perfect crystal": "6 O + 3 Zn at 1.99–2.48 Å, 1.0 μB, and metastable, as freeing carriers to a band gains 0.34 eV"}, "+1": {"r²SCAN at the core": "2 O at 1.78 Å, 0.0 μB", "r²SCAN in the perfect crystal": "2 O at 1.79–1.83 Å, 0.0 μB", "binding_eV": {"r²SCAN": 1.15, "HSE06": 1.19}}, "0": {"r²SCAN at the core": "leaves electrons in a band", "r²SCAN in the perfect crystal": "leaves electrons in a band"}, "−1": {"r²SCAN at the core": "leaves electrons in a band", "r²SCAN in the perfect crystal": "leaves electrons in a band"}}, "charge_levels": {"about": "Transitions between the charges that count, in eV above the perfect crystal's valence edge, so with no shallow, hydrogen-like ones. HSE06 has only the charges that r²SCAN makes stable, or nearly so, in or near its gap, at the core or in the crystal. The core's are given only within the window in which the clean core stays neutral, as judged by the clean array's bands and by opening a bond to trap two carriers, with like trials of one.", "r²SCAN": {"crystal's_gap": 1.26, "in_the_perfect_crystal": "none found", "window": [0.01, 1.19], "at_the_core": "none found", "binding_eV_with_the_Fermi_level_at_the_window's_ends": [1.15, 1.15]}, "HSE06": {"crystal's_gap": 2.54, "in_the_perfect_crystal": {"+2/+1": 0.58}, "window": [0.03, 2.46], "at_the_core": {"+2/+1": 0.77}, "binding_eV_with_the_Fermi_level_at_the_window's_ends": [1.37, 1.19]}}, "by_place": {"about": "r²SCAN's binding at each unlike place that it relaxed, with the charge +1 there and in the perfect crystal.", "columns": ["x from the core's middle (Å)", "y", "the clean site's volume (% over the crystal's)", "nearest atoms", "binding (eV)"], "rows": [[-1.5, -0.2, -1.5, "2 O at 1.78 Å", 1.15], [1.3, -0.2, -0.9, "2 O at 1.78–1.79 Å", 1.06], [0.4, -1.5, -0.8, "2 O at 1.78 Å", 0.97], [0.1, -0.4, -1.0, "3 O at 1.84–2.17 Å", 0.96], [1.2, -0.1, -0.9, "2 O at 1.78–1.79 Å", 0.91], [1.2, 2.2, -1.0, "2 O at 1.80 Å", 0.75], [1.9, -1.6, -1.2, "2 O at 1.81–1.83 Å", 0.7]]}, "structures_in_r²SCAN": {"about": "Of the main states. Atoms are given in Å from the guest, with z along the line, and at the core y normal to (0001). The crystal's nearest neighbours are 1.97 Å apart. An interstitial's clean site is the six nearest atoms of the clean cell. A Löwdin charge depends on its basis, and suits only a comparison of the two places.", "clean_core": {"period_ang": 3.24, "in_6.47_ang_of_line": {"rings_of_3_4_5_or_7_atoms": {}, "atoms_without_their_four_usual_neighbours": {}}, "shortest_and_longest_bonds_ang": {"Zn–O": [1.96, 2.06]}, "least_and_greatest_bond_angle_deg": [88, 132]}, "at_the_core": {"ang_from_the_core's_middle": 1.5, "clean_site's_Voronoi_volume_percent_over_the_crystal's": -1.5, "electron's_potential_energy_at_the_clean_site_over_the_far_atoms'_eV": -0.18, "nearest_atoms": "2 O at 1.78 Å", "host_atoms_that_moved_over_0.3_bonds": 2, "Lowdin_charge_e": 0.62, "moment_added_to_the_cell_muB": 0.0, "charge_correction_eV": 0.09, "atoms": ["Cu 0.00 0.00 0.00", "O -0.50 1.69 0.26", "O 0.74 -1.61 0.21", "Zn -0.44 -1.59 1.84", "Zn -0.67 -0.52 -2.33", "Zn 0.58 2.03 -1.46", "Zn 2.51 -0.82 0.76", "Zn 0.49 1.79 2.05", "O 2.28 1.12 1.37", "O -2.26 -1.49 1.23", "Zn -2.41 1.93 0.73", "O 2.31 1.19 -1.93", "O -0.53 1.33 -2.94", "Zn -3.16 -0.75 -0.42", "O -2.34 -1.39 -2.10"]}, "in_the_perfect_crystal": {"nearest_atoms": "2 O at 1.79–1.83 Å", "host_atoms_that_moved_over_0.3_bonds": 1, "Lowdin_charge_e": 0.62, "moment_added_to_the_cell_muB": 0.0, "charge_correction_eV": 0.09, "atoms": ["Cu 0.00 0.00 0.00", "O 0.43 1.58 0.73", "O -0.49 -1.54 -0.85", "Zn 0.66 -1.85 1.13", "Zn -0.58 2.08 -1.03", "Zn 0.49 -0.81 -2.50", "Zn -2.41 -0.81 -0.85", "O -2.34 1.19 -0.87", "O 0.44 1.19 -2.48", "O -0.53 -1.64 2.58", "Zn -0.50 1.85 2.44", "O 2.51 -1.64 0.82", "Zn 2.38 1.85 0.78", "Zn -2.33 -0.83 2.41", "Zn 3.27 -0.83 -0.82", "O -2.33 1.14 2.39", "O 3.25 1.14 -0.83"]}}, "run_times": ["r²SCAN relaxation of the host alone in the dipole's cell, with a search for lower electronic states, in our DFT code (576 atoms): 30 s on one H100.", "a search of a defect's sites and shapes, with the learned potential PET-MAD, 2 runs (576 atoms): 428 to 776 s each on 16 vCPUs (AMD EPYC, Intel Xeon).", "r²SCAN relaxation of the defect in the dipole's cell, with a search for lower electronic states, in our DFT code, 16 runs (577 atoms): 37 to 137 s each on one H100.", "relaxations with a learned potential, and not DFT, 14 runs (577 atoms): 13 to 37 s each on one shared H100.", "r²SCAN relaxation of the host after the guest has left, in the dipole's cell, with a search for lower electronic states, in our DFT code, 3 runs (576 atoms): 32 to 34 s each on one H100.", "HSE06 single point of the defect in the dipole's cell, with a search for lower electronic states, in our DFT code, 2 runs (577 atoms): 75 to 107 s each on one H100.", "HSE06 single point of the host alone in the dipole's cell, with a search for lower electronic states, in our DFT code (576 atoms): 65 s on one H100.", "r²SCAN relaxation of carriers that the clean core traps, in the dipole's cell, with a search for lower electronic states, in our DFT code, 4 runs (576 atoms): 35 to 72 s each on one H100.", "dielectric-dependent r²SCAN hybrid single point of the defect in the dipole's cell, with a search for lower electronic states, in our DFT code (577 atoms): 98 s on one H100.", "dielectric-dependent r²SCAN hybrid single point of the host alone in the dipole's cell, with a search for lower electronic states, in our DFT code (576 atoms): 84 s on one H100.", "r²SCAN relaxation of the host alone in the perfect supercell, with a search for lower electronic states, in our DFT code (576 atoms): 26 s on one H100.", "r²SCAN relaxation of the defect in the perfect supercell, with a search for lower electronic states, in our DFT code, 17 runs (577 atoms): 38 to 203 s each on one H100.", "HSE06 single point of the defect in the perfect supercell, with a search for lower electronic states, in our DFT code, 2 runs (577 atoms): 73 to 112 s each on one H100.", "HSE06 single point of the host alone in the perfect supercell, with a search for lower electronic states, in our DFT code (576 atoms): 68 s on one H100.", "dielectric-dependent r²SCAN hybrid single point of the defect in the perfect supercell, with a search for lower electronic states, in our DFT code (577 atoms): 100 s on one H100.", "dielectric-dependent r²SCAN hybrid single point of the host alone in the perfect supercell, with a search for lower electronic states, in our DFT code (576 atoms): 78 s on one H100."]}